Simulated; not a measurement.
{"formula": "TlAgPaTe3", "space_group": "Cmcm", "property": "refractive index and optical absorption", "method": {"name": "r²SCAN+rVV10 by independent particles, moved to HSE06's gap, without excitons, local fields, phonons or spin–orbit coupling", "program": "dft", "known_error": "We have no test on magnets, and in our tests on 54 other crystals with direct gaps over 1.2 eV, it missed the refractive index measured below the gap by 3% on average."}, "notes": ["Spin–orbit coupling, which is left out, splits a partly filled f shell, and may change the gap and this spectrum markedly.", "The onsets share the error of HSE06's gap. We have no test on such magnets, and in our tests on four magnetic dioxides of actinides HSE06 missed the measured gap by 0.3 eV on average.", "The remaining notes are on the crystal's structure and ground state.", "Few compounds of Pa have been made, so a missing competing phase is likelier than usual.", "A partly filled 5f shell has several states in r²SCAN, and a calculation can end in one that is up to 0.1 eV per atom above the lowest, with another gap and another ranking of the magnetic orders.", "With moments on an open 5f shell, the gap in r²SCAN+rVV10 was typically one to two thirds of HSE06's in our tests, both without spin–orbit coupling, which may narrow them.", "With spin–orbit coupling a gap in r²SCAN+rVV10 is usually too narrow, so it needn't be nearer the real one than the gap without.", "r²SCAN+rVV10 can choose the wrong magnetic order, or give one to a crystal that really has none."], "caution": "Some of these results are doubtful; see the notes after them.", "structure": {"cell": {"a": 4.442, "b": 15.075, "c": 11.472}, "sites": [["Tl", "4c", 0, 0.2428, 0.25], ["Ag", "4c", 0, 0.5356, 0.25], ["Pa", "4a", 0, 0, 0], ["Te", "4c", 0, 0.9205, 0.25], ["Te", "8f", 0, 0.3609, 0.5498]], "relaxed_in": "r²SCAN+rVV10", "starting_structure": "a calculated one from the Open Quantum Materials Database"}, "values": {"refractive_index_at_long_wavelengths": 2.9, "electronic_permittivity": 8.43, "refractive_index_at_589_nm": 3.25, "refractive_index_at_589_nm_by_polarisation": {"along a": 3.33, "along b": 3.12, "along c": 3.28}, "birefringence_at_long_wavelengths": 0.129, "birefringence_at_589_nm": 0.211, "abbe_number": null, "onset_of_direct_absorption_at_1_per_μm_eV": 2.07, "onset_above_band_gap_eV": 0.19, "onset_of_direct_absorption_at_10_per_μm_eV": 3.14, "direct_absorption_at_589_nm_per_μm": 1.2, "efficiency_of_an_ideal_solar_cell_0.5_μm_thick_by_direct_absorption_percent": 16.7}, "ground_state": {"method": "r²SCAN+rVV10", "program": "dft", "energy_above_hull_meV_per_atom": 0, "magnetic_order": "antiferromagnetic"}, "notes_on_the_results": {"notes": ["Every transition is moved up by 1.24 eV, which makes the least direct gap 1.97 eV, as in HSE06. The band gap in HSE06 is 1.89 eV, and without phonons nothing is absorbed between the two.", "The transition across r²SCAN+rVV10's least direct gap is forbidden or nearly so: its Kane energy 2|p|²/m is under 0.01 eV. The first transition at that point whose mean Kane energy is 1 eV or more lies 1.83 eV higher.", "Some polarisation reaches 1 per μm at 2.04 eV, and each has done so by 2.42 eV. But they don't all reach it at once until 2.57 eV. By axis, it is first reached at 2.11 eV along a, 2.41 eV along b and 2.04 eV along c.", "Up to 9 eV, the mean ε₂, smoothed by 0.1 eV, has a peak of 15 at 4.3 eV.", "Light of 589 nm lies above the direct gap, so the index there is the real part of a complex one, which we haven't tested and which can change fast with the wavelength. The mean index rises by 0.2260 from 656 to 486 nm, for an Abbe number of 9.9, which doesn't count, since the crystal absorbs at or near those wavelengths.", "Sunlight (AM1.5G) offers 17.3 mA/cm² above the band gap of 1.89 eV, of which a film 500 nm thick on a mirror, with no reflection at its front, absorbs 11.5 by direct transitions. With only the radiative loss of a perfect absorber with that gap, a film's efficiency would be 16.7%. That is as uncertain as the absorption near the edge.", "The shift exceeds the gap that it corrects, so the strength of the absorption near the edge is uncertain. Where that absorption is strong, the index is uncertain too, even at long wavelengths. In a magnet one shift for all transitions is crude, and those within an ion's own shell, which colour many such crystals, are missing. With Tl and Pa, spin–orbit coupling could lower the edge by anything from almost nothing to about 1.2 eV, and no value from this spectrum is corrected for that. If p, d or f levels of Tl, Pa and Te form a band edge, spin–orbit coupling mixes them, which can brighten a weak or forbidden transition, though not one that parity forbids, and can shrink the spread between polarisations. r²SCAN+rVV10 misplaces the f levels of Pa, so the transitions from or to them are unreliable.", "The order of its spins splits polarisations that the given structure makes alike, so the spread of the onsets is unsure, and the birefringence may owe something to that order.", "The remaining notes are on the crystal's structure and ground state.", "The ground state's moments on protactinium are the spins alone, without the orbital moments that spin–orbit coupling brings. The real moments on protactinium, and their order, may be quite different, or they may vanish.", "The ground state's band edges weren't searched for again with spin–orbit coupling, so its gap with that may be too wide."]}, "run_times": {"this_property": ["HSE06 single point with band energies, 2 runs (24 atoms, 12 k-points, bands at 8 k-points, spin-polarised): 24 to 28 min each on 32 vCPUs (Intel Xeon).", "PBEsol+U single point, 2 runs (24 atoms, 4 k-points, spin-polarised): 25 s to 19 min each on 4 vCPUs (Intel Xeon).", "PBEsol+U search for the lowest filling of the orbitals (24 atoms, 4 k-points, spin-polarised, light settings): 5.6 min on 4 vCPUs (Intel Xeon).", "r²SCAN+rVV10 single point with independent-particle optics, 2 runs (24 atoms, 60 k-points, spin-polarised): 18 min (1 k-point for the optics, 87 empty bands) and 82 min (181 empty bands, k·p interpolation between the k-points) on 32 vCPUs (Intel Xeon).", "Together these used 83 vCPU-hours."]}}